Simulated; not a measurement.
{"formula": "Cu2MgCr4S8", "space_group": "R-3m", "property": "Bader charges", "method": {"name": "r²SCAN, with Bader's analysis of the density", "program": "our DFT code", "known_error": "In our tests on over 100 crystals, our DFT code's and VASP's mean charges of an element differed by 0.01 e in the median, and by about 0.3 e at most, in perchlorates, where our DFT code's match a calculation with all the electrons."}, "notes": ["Sites are numbered by element in the order of the structure's list, and are given only where an element's atoms differ by 0.05 e or more.", "A Bader charge is not an oxidation state: in a salt it's usually smaller, and in an alloy it also counts how the atoms share the space.", "Our own script averages the atoms' charges, and gives any maximum of the density on a bond between two like atoms of a non-metal or metalloid to those atoms.", "The remaining notes are on the crystal's structure and ground state.", "r²SCAN can choose the wrong magnetic order, or give one to a crystal that really has none."], "caution": "The crystal's structure or ground state is in some doubt; see the notes after the results.", "structure": {"cell": {"a": 6.999, "c": 17.822}, "sites": [["Cu", "6c", 0, 0, 0.1406], ["Mg", "3a", 0, 0, 0], ["Cr", "3b", 0, 0, 0.5], ["Cr", "9e", 0.5, 0, 0], ["S", "6c", 0, 0, 0.2635], ["S", "18h", 0.1576, 0.8424, 0.5852]], "relaxed_in": "r²SCAN", "starting_structure": "a calculated one from the Materials Project"}, "values": {"mean_charges_e": {"Cu": 0.49, "Mg": 1.7, "Cr": 1.41, "S": -1.04}, "charges_of_unlike_sites_e": {"S1": -0.95, "S2": -1.07}, "mean_basin_volumes_Å3": {"Cu": 14.0, "Mg": 5.3, "Cr": 9.7, "S": 22.5}}, "ground_state": {"method": "r²SCAN", "program": "our DFT code", "energy_above_hull_meV_per_atom": 20, "magnetic_order": "ferromagnetic"}, "notes_on_the_results": {"notes": ["The remaining notes are on the crystal's structure and ground state.", "Learned potentials relaxed some other structures of this formula and put them higher, and DFT didn't calculate them, so one may still be lower.", "Without a U, the gap in r²SCAN of a compound with moments on an open d shell can be several times too narrow."]}, "run_times": {"this_property": ["Our DFT code, r²SCAN single point with Bader charges (15 atoms, 6×6×6 k-mesh, spin-polarised): 29 s on 16 vCPUs (AMD EPYC)."]}}